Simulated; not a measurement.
{"formula": "CrPd14Au", "space_group": "P4/mmm", "property": "magnetic ground state among collinear orders", "method": {"name": "r²SCAN", "program": "dft", "known_error": "On metals of V to Ni other than oxides and halides in our tests, it told rightly whether a magnet has a net moment or is an antiferromagnet in 82 of 96, made strong magnets' net moments 14% too large on average, and gave moments to 13 of 22 that have no magnetic order. Its competing phases and elements may have used any of our builds. Put on one zero, their energies agreed within 0.13 meV per atom in nine of ten, but about one magnetic run in fifty ended in another state."}, "notes": ["The moments are spins alone, and a site's is that within a sphere whose radius is about 0.4 of its atom's shortest bond.", "A label such as Pd1 counts that element's sites, in the structure's order.", "The values with spin–orbit coupling rest on a further run, with no atom moved and the spins started along c. All the others leave it out.", "The polarisation is averaged over about 0.1 eV.", "Moments that are too large can reverse the polarisation's sign, as they do in iron.", "r²SCAN puts the magnetic metals Cr, Fe and Co too low in energy beside many of their compounds, so one that has been made can seem unstable, most of all where that element is among its competing phases.", "In our tests r²SCAN made most magnetic metals' net moments too large, a few by over half. A weak moment can be several times too large, and even a large one may not be real."], "caution": "Some of these results are doubtful; see the notes after them.", "values": {"magnetic_order": "ferrimagnetic", "kind_of_order_is_decided_in_this_method": true, "net_moment_μB_per_formula_unit": 0.2, "magnetisation_T": 0.01, "site_moments_μB": {"Cr": 3.33, "Pd1": -0.19, "Pd2": -0.34, "Pd3": -0.32, "Pd4": -0.18, "Pd5": -0.26}, "spin_polarisation_at_fermi_level_percent": 55, "with_spin_orbit": {"sizes_of_spin_moments_μB": {"Cr": 3.32, "Pd": {"from": 0.15, "to": 0.3}}, "net_spin_moment_μB_per_formula_unit": 0.52}, "without_it_on_the_same_k_points": {"sizes_of_spin_moments_μB": {"Cr": 3.33, "Pd": {"from": 0.18, "to": 0.32}}, "net_spin_moment_μB_per_formula_unit": 0.19}, "list_of_orders": [{"order": "parallel spins on Cr", "energy_meV_per_magnetic_atom": 0}, {"order": "spins opposed in none of the Cr–Cr pairs at 5.56 Å and half at 7.80 Å", "energy_meV_per_magnetic_atom": 21}, {"order": "spins opposed in none of the Cr–Cr pairs at 5.56 Å and all at 7.80 Å", "energy_meV_per_magnetic_atom": 36}, {"order": "spins opposed in all of the Cr–Cr pairs at 5.56 Å and all at 7.80 Å", "energy_meV_per_magnetic_atom": 53}]}, "structure": {"cell": {"a": 5.557, "c": 7.796}, "sites": [["Cr", "1a", 0, 0, 0], ["Pd", "1b", 0, 0, 0.5], ["Pd", "1d", 0.5, 0.5, 0.5], ["Pd", "2e", 0, 0.5, 0.5], ["Pd", "2f", 0, 0.5, 0], ["Pd", "8r", 0.2468, 0.2468, 0.2493], ["Au", "1c", 0.5, 0.5, 0]], "relaxed_in": "r²SCAN", "starting_structure": "a calculated one from the Alexandria database"}, "ground_state": {"method": "r²SCAN", "program": "dft", "energy_above_hull_meV_per_atom": 7}, "notes_on_the_results": {"notes": ["By their coarse meshes of k-points, the list's energies can be several meV off.", "The sites' moments are largely cancelled by an opposed spin that is spread over the other atoms and between them.", "This is the lowest state found from eight collinear starts. The list's distances and energies, per Cr, are from rougher runs with fewer k-points, on the structure relaxed from parallel spins. With the two compared states relaxed and with the full k-points, the best other state of short period whose large spins aren't parallel (spins opposed in none of the pairs at 5.56 Å and all at 7.80 Å) lies 50 meV per Cr higher. An order that turns over less often, as with two layers up and two down, or unevenly, as with one spin in four, lies closer to parallel spins, at +30 meV per Cr with the full k-points, but isn't counted as the best other state. The list leaves out further states, from +69 up."]}}